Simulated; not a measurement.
{"series": "Light atoms in amorphous Ti₃₇Al₂₇C₃₆", "what_changes": "the guest", "about": "These values are gathered from the members' own records, and the series may have further members that aren't given here. A pair of members is compared in the methods that have both. The methods disagree on it if two put it in opposite orders, each by more than any stated margin, and it's otherwise too close to tell if one is within that margin. Signs are counted likewise. A percentage is null where the mean size is within the margin. Agreement between methods doesn't show that they're right.", "quantities": [{"quantity": "the solution energy at a cell's lowest site, from the element's gas (or diamond, or α-boron), in eV", "methods_and_checks": ["Plane-wave PAW DFT in VASP 6.6.1, as means over periodic cells of 100 to 120 atoms that learned potentials quenched. The learned potential PET-MAD-S 1.6 mapped the guest's sites and hops. r²SCAN chose among them, and relaxed the lowest site and the highest saddle. PBEsol and RPBE are single points on those structures, scaled to their own volumes of the host, and may themselves prefer others. No value includes vibrations, and the search can miss a lower site or chain. Between the cells of one glass, the activation energy of diffusion has a standard deviation of about 15%. The solution energy's is 0.06 eV for H in alloys and 0.2 eV in nitrides and carbides (of a typical 0.4 eV), 0.2 to 0.3 eV for N, O and F (about 10%), 0.3 to 0.4 eV for B, C and Cl (35 to 50%), and 0.2, 0.45 and 0.7 eV for He, S and Ar (about 20%). Br's is 0.7 eV, as large as its typical value. A smaller difference between two hosts may be chance. This sort of case hasn't been checked against measurements. For H in metallic glasses, the same calculation mostly gave barriers that were too high, by 30 to 80%, and too low a D."], "members": [{"member": "H", "r²SCAN": -0.48, "PBEsol": -0.55, "RPBE": -0.26}, {"member": "He", "note": "Its record lists doubts.", "r²SCAN": 1.4, "PBEsol": 1.37, "RPBE": 1.54}, {"member": "B", "note": "Its record lists doubts.", "r²SCAN": -0.97, "PBEsol": -0.95, "RPBE": -0.82}, {"member": "N", "note": "Its record lists doubts.", "r²SCAN": -2.42, "PBEsol": -2.43, "RPBE": -1.7}, {"member": "O", "note": "Its record lists doubts.", "r²SCAN": -4.81, "PBEsol": -4.43, "RPBE": -4.01}, {"member": "F", "note": "Its record lists doubts.", "r²SCAN": -4.12, "PBEsol": -3.72, "RPBE": -3.4}, {"member": "S", "note": "Its record lists doubts.", "r²SCAN": -2.21, "PBEsol": -2.46, "RPBE": -1.71}, {"member": "Cl", "note": "Its record lists doubts.", "r²SCAN": -0.95, "PBEsol": -0.93, "RPBE": -0.37}, {"member": "Ar", "note": "The mean activation energies are over only 2 of the 3 cells. Its record lists doubts.", "r²SCAN": 3.52, "PBEsol": 3.49, "RPBE": 3.89}, {"member": "Br", "note": "Its record lists doubts.", "r²SCAN": -0.12, "PBEsol": -0.28, "RPBE": 0.34}], "agreement": {"margin": 0.05, "all methods": {"on_each_member's_sign": {"agree": 9, "disagree": 1}, "on_each_pair's_order": {"agree": 43, "disagree": 0, "too_close_to_tell": 2}}, "PBEsol against r²SCAN": {"on_each_member's_sign": {"agree": 10, "disagree": 0}, "on_each_pair's_order": {"agree": 43, "disagree": 0, "too_close_to_tell": 2}, "mean_difference": 0.027, "mean_absolute_difference_as_percent_of_the_mean_size": 6.5, "mean_absolute_difference_in_changes_between_members_as_percent_of_their_mean_size": 7.9}, "RPBE against r²SCAN": {"on_each_member's_sign": {"agree": 9, "disagree": 1}, "on_each_pair's_order": {"agree": 43, "disagree": 0, "too_close_to_tell": 2}, "mean_difference": 0.466, "mean_absolute_difference_as_percent_of_the_mean_size": 22.2, "mean_absolute_difference_in_changes_between_members_as_percent_of_their_mean_size": 10.1}}}, {"quantity": "the activation energy of permeation: the highest saddle on the lowest endless chain, from the element's gas (or diamond, or α-boron), in eV", "methods_and_checks": ["Plane-wave PAW DFT in VASP 6.6.1, as means over periodic cells of 100 to 120 atoms that learned potentials quenched. The learned potential PET-MAD-S 1.6 mapped the guest's sites and hops. r²SCAN chose among them, and relaxed the lowest site and the highest saddle. PBEsol and RPBE are single points on those structures, scaled to their own volumes of the host, and may themselves prefer others. No value includes vibrations, and the search can miss a lower site or chain. Between the cells of one glass, the activation energy of diffusion has a standard deviation of about 15%. The solution energy's is 0.06 eV for H in alloys and 0.2 eV in nitrides and carbides (of a typical 0.4 eV), 0.2 to 0.3 eV for N, O and F (about 10%), 0.3 to 0.4 eV for B, C and Cl (35 to 50%), and 0.2, 0.45 and 0.7 eV for He, S and Ar (about 20%). Br's is 0.7 eV, as large as its typical value. A smaller difference between two hosts may be chance. This sort of case hasn't been checked against measurements. For H in metallic glasses, the same calculation mostly gave barriers that were too high, by 30 to 80%, and too low a D."], "members": [{"member": "H", "r²SCAN": 0.55, "PBEsol": 0.39, "RPBE": 0.67}, {"member": "He", "note": "Its record lists doubts.", "r²SCAN": 2.81, "PBEsol": 2.67, "RPBE": 2.84}, {"member": "B", "note": "Its record lists doubts.", "r²SCAN": 1.47, "PBEsol": 1.5, "RPBE": 1.43}, {"member": "N", "note": "Its record lists doubts.", "r²SCAN": -0.61, "PBEsol": -0.57, "RPBE": -0.05}, {"member": "O", "note": "Its record lists doubts.", "r²SCAN": -3.19, "PBEsol": -3.03, "RPBE": -2.55}, {"member": "F", "note": "Its record lists doubts.", "r²SCAN": -2.49, "PBEsol": -2.2, "RPBE": -1.97}, {"member": "S", "note": "Its record lists doubts.", "r²SCAN": 0.02, "PBEsol": -0.33, "RPBE": 0.32}, {"member": "Cl", "note": "Its record lists doubts.", "r²SCAN": 1.74, "PBEsol": 1.59, "RPBE": 2.05}, {"member": "Ar", "note": "The mean activation energies are over only 2 of the 3 cells. Its record lists doubts.", "r²SCAN": 6.64, "PBEsol": 6.42, "RPBE": 6.72}, {"member": "Br", "note": "Its record lists doubts.", "r²SCAN": 3.3, "PBEsol": 2.94, "RPBE": 3.42}], "agreement": {"margin": 0.05, "all methods": {"on_each_member's_sign": {"agree": 8, "disagree": 1, "too_close_to_tell": 1}, "on_each_pair's_order": {"agree": 45, "disagree": 0}}, "PBEsol against r²SCAN": {"on_each_member's_sign": {"agree": 9, "disagree": 0, "too_close_to_tell": 1}, "on_each_pair's_order": {"agree": 45, "disagree": 0}, "mean_difference": -0.086, "mean_absolute_difference_as_percent_of_the_mean_size": 8.3, "mean_absolute_difference_in_changes_between_members_as_percent_of_their_mean_size": 7.4}, "RPBE against r²SCAN": {"on_each_member's_sign": {"agree": 8, "disagree": 0, "too_close_to_tell": 2}, "on_each_pair's_order": {"agree": 45, "disagree": 0}, "mean_difference": 0.264, "mean_absolute_difference_as_percent_of_the_mean_size": 11.9, "mean_absolute_difference_in_changes_between_members_as_percent_of_their_mean_size": 8.4}}}, {"quantity": "the activation energy of diffusion: the highest saddle on the lowest endless chain, over the lowest site, in eV", "methods_and_checks": ["Plane-wave PAW DFT in VASP 6.6.1, as means over periodic cells of 100 to 120 atoms that learned potentials quenched. The learned potential PET-MAD-S 1.6 mapped the guest's sites and hops. r²SCAN chose among them, and relaxed the lowest site and the highest saddle. PBEsol and RPBE are single points on those structures, scaled to their own volumes of the host, and may themselves prefer others. No value includes vibrations, and the search can miss a lower site or chain. Between the cells of one glass, the activation energy of diffusion has a standard deviation of about 15%. The solution energy's is 0.06 eV for H in alloys and 0.2 eV in nitrides and carbides (of a typical 0.4 eV), 0.2 to 0.3 eV for N, O and F (about 10%), 0.3 to 0.4 eV for B, C and Cl (35 to 50%), and 0.2, 0.45 and 0.7 eV for He, S and Ar (about 20%). Br's is 0.7 eV, as large as its typical value. A smaller difference between two hosts may be chance. This sort of case hasn't been checked against measurements. For H in metallic glasses, the same calculation mostly gave barriers that were too high, by 30 to 80%, and too low a D."], "members": [{"member": "H", "r²SCAN": 1.03, "PBEsol": 0.94, "RPBE": 0.93}, {"member": "He", "note": "Its record lists doubts.", "r²SCAN": 1.42, "PBEsol": 1.3, "RPBE": 1.31}, {"member": "B", "note": "Its record lists doubts.", "r²SCAN": 2.44, "PBEsol": 2.44, "RPBE": 2.26}, {"member": "N", "note": "Its record lists doubts.", "r²SCAN": 1.81, "PBEsol": 1.86, "RPBE": 1.64}, {"member": "O", "note": "Its record lists doubts.", "r²SCAN": 1.61, "PBEsol": 1.41, "RPBE": 1.46}, {"member": "F", "note": "Its record lists doubts.", "r²SCAN": 1.63, "PBEsol": 1.51, "RPBE": 1.43}, {"member": "S", "note": "Its record lists doubts.", "r²SCAN": 2.24, "PBEsol": 2.14, "RPBE": 2.03}, {"member": "Cl", "note": "Its record lists doubts.", "r²SCAN": 2.69, "PBEsol": 2.52, "RPBE": 2.42}, {"member": "Ar", "note": "The mean activation energies are over only 2 of the 3 cells. Its record lists doubts.", "r²SCAN": 3.12, "PBEsol": 2.91, "RPBE": 2.74}, {"member": "Br", "note": "Its record lists doubts.", "r²SCAN": 3.42, "PBEsol": 3.22, "RPBE": 3.08}], "agreement": {"margin": 0.05, "all methods": {"on_each_member's_sign": {"agree": 10, "disagree": 0}, "on_each_pair's_order": {"agree": 44, "disagree": 0, "too_close_to_tell": 1}}, "PBEsol against r²SCAN": {"on_each_member's_sign": {"agree": 10, "disagree": 0}, "on_each_pair's_order": {"agree": 44, "disagree": 0, "too_close_to_tell": 1}, "mean_difference": -0.116, "mean_absolute_difference_as_percent_of_the_mean_size": 5.9, "mean_absolute_difference_in_changes_between_members_as_percent_of_their_mean_size": 10.8}, "RPBE against r²SCAN": {"on_each_member's_sign": {"agree": 10, "disagree": 0}, "on_each_pair's_order": {"agree": 44, "disagree": 0, "too_close_to_tell": 1}, "mean_difference": -0.211, "mean_absolute_difference_as_percent_of_the_mean_size": 9.9, "mean_absolute_difference_in_changes_between_members_as_percent_of_their_mean_size": 11.7}}}]}